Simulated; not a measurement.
{"material": "amorphous Ge₃₆Sn₅Te₅₉", "family": "selector and phase-change alloys", "design": {"base": "Te", "second": "Ge", "second_percent": 36, "third": "Sn", "third_percent": 5, "fourth": null, "fourth_percent": 0}, "nominal_atomic_percent": {"Ge": 36.0, "Sn": 5.0, "Te": 59.0}, "method": "One cell of this glass, which learned potentials quenched from the melt and DFT then relaxed. One cell's values scatter about the glass's. The melts were cooled under a load, which was chosen to bring six trial glasses near their measured densities. So fast a quench leaves more disorder than a real glass has, and the composition may really crystallise or unmix. VASP then calculated the cells in r²SCAN+rVV10 at one k-point, without spin. A cell counts as relaxed if no force is over 0.15 eV/Å. A learned potential proposes how the ions follow a strain or a field, and directions in which it slides are pinned. That can leave one cell's modulus a fifth too high. The moduli are Voigt's averages, an upper bound. Neighbours are counted within 0.4 Å of the sum of their covalent radii but not across four-membered rings, and their means are over the atoms. The mean bond length averages each kind of bond's median. The formation energy is from the elements' crystals and molecules, whose runs had their own cutoff and k-meshes, with no correction. The electrons' responses are plain r²SCAN's. The spectrum is of independent electrons on a finer mesh, with the empty bands raised by HSE06's shift. Tauc's line is fitted where α is 100,000 to 400,000 per cm. The index is at 1550 nm, from that spectrum alone. The index leaves out the defects' absorption, below the Tauc gap or under 0.25 eV in r²SCAN. A nearly gapless cell's index can be a fifth from the others'.", "check_against_measurements": {"summary": "Against measurements on chalcogenide films and glasses, this method's mean error, and its root-mean-square error in a change, were: density 3% low and 4% (32 cases, and 1 with no value); Young's modulus 14% low and 20% (32 cases); index 7% high and 11% (18 cases); dielectric constant κ 4% high and 24% (8 cases, and 2 with no value); Tauc gap 22% low and 29% (27 cases). Over amorphous materials of all sorts, they were 1% high and 2% for 50 bond lengths, and 1% high and 13% for 53 coordination numbers. Between like materials the Tauc gap did no better than predicting no change. There were too few cases to judge dielectric constant κ. No formation energy or thermal conductivity was compared.", "properties": {"density": {"bar": "met", "least_change_taken_as_resolved": "10%"}, "Young's modulus": {"bar": "missed, with an error in a change of 20%, against a bar of 13% and 44% for predicting no change", "least_change_taken_as_resolved": "22%"}, "refractive index": {"bar": "missed, with an error in a change of 11%, against a bar of 3.5% and 22% for predicting no change", "least_change_taken_as_resolved": "13%"}, "mean bond length": {"bar": "missed, with an error in a change of 2.7% among films, against a bar of 2% and 22% for predicting no change", "least_change_taken_as_resolved": "4%"}, "mean coordination number": {"bar": "missed, with an error in a change of 13% (15% among films), against a bar of 10% and 69% for predicting no change", "least_change_taken_as_resolved": "17%"}}, "failed": {"Tauc gap, between like materials": "an error in a change of 29%, against a bar of 9% and 24% for predicting no change"}}, "atoms_in_the_cell": {"Ge": 36, "Sn": 5, "Te": 59}, "density_g_per_cm3": 5.409, "youngs_modulus_gpa": 22.86, "mean_coordination": 2.84, "mean_bond_length_angstrom": 2.699, "formation_energy_ev_per_atom": 0.027, "bulk_modulus_gpa": 17.625, "shear_modulus_gpa": 8.903, "failures": [], "structure_from_the_learned_potential": {"cubic_cell_side_angstrom": 14.776, "positions_angstrom": {"Ge": [[7.45, 9.773, 1.955], [4.666, 11.597, 5.375], [3.558, 4.686, 13.706], [0.025, 9.941, 8.968], [3.987, 4.21, 7.358], [13.61, 2.377, 9.192], [12.686, 5.617, 10.939], [0.674, 2.713, 6.178], [12.25, 1.358, 12.231], [13.323, 3.433, 0.085], [8.177, 0.829, 6.555], [11.066, 9.179, 6.798], [9.797, 8.067, 10.346], [10.224, 7.699, 3.51], [0.182, 9.1, 14.214], [3.192, 7.732, 0.866], [10.655, 13.214, 6.534], [10.422, 0.998, 13.812], [2.041, 13.548, 7.405], [7.552, 13.445, 14.167], [4.55, 1.259, 14.1], [14.17, 14.69, 9.632], [2.752, 4.147, 1.184], [13.056, 12.577, 1.744], [6.635, 6.771, 12.107], [14.568, 13.889, 13.35], [10.256, 1.587, 1.468], [1.726, 11.086, 10.54], [6.325, 9.299, 12.357], [1.742, 13.861, 4.894], [6.419, 11.855, 7.216], [5.934, 1.177, 7.386], [13.175, 14.689, 5.103], [14.637, 6.162, 7.677], [7.003, 1.083, 14.214], [6.51, 4.011, 4.319]], "Sn": [[10.476, 7.416, 14.19], [4.012, 8.821, 7.69], [9.059, 4.808, 0.618], [7.604, 5.103, 8.224], [4.019, 11.33, 1.543]], "Te": [[2.295, 10.788, 6.208], [2.64, 7.03, 13.118], [14.047, 13.291, 7.447], [9.941, 0.254, 8.369], [5.784, 5.962, 6.097], [4.236, 10.735, 9.825], [1.649, 7.748, 9.071], [1.431, 9.307, 1.905], [8.475, 11.961, 10.221], [9.117, 5.884, 11.587], [8.039, 13.174, 5.439], [12.102, 6.331, 4.774], [3.907, 5.953, 2.62], [3.773, 13.57, 13.806], [1.566, 5.12, 5.786], [3.306, 2.581, 12.223], [5.46, 8.938, 0.249], [7.661, 2.15, 1.745], [8.068, 6.432, 2.77], [5.187, 9.586, 3.773], [11.346, 3.077, 10.482], [1.981, 1.619, 8.098], [8.841, 3.052, 5.416], [11.599, 9.053, 1.729], [13.245, 8.771, 5.403], [12.878, 2.702, 6.674], [5.954, 2.909, 9.27], [1.584, 13.781, 10.866], [6.154, 4.884, 13.887], [12.13, 13.805, 11.02], [2.227, 10.444, 13.042], [7.592, 9.34, 9.692], [11.377, 3.819, 2.251], [0.707, 1.337, 3.943], [8.563, 9.764, 13.816], [5.444, 6.45, 9.814], [14.756, 1.923, 12.598], [10.999, 11.232, 8.355], [10.747, 11.902, 2.727], [6.923, 12.513, 1.725], [3.994, 1.959, 1.774], [4.048, 13.616, 3.721], [8.508, 2.073, 12.397], [0.29, 4.453, 1.872], [1.505, 14.093, 0.601], [10.103, 13.216, 13.821], [13.811, 8.566, 11.111], [0.278, 4.506, 9.89], [13.324, 11.265, 14.289], [10.583, 14.71, 3.49], [4.558, 2.293, 5.448], [9.013, 9.262, 5.227], [13.162, 5.837, 13.581], [14.475, 12.271, 3.989], [4.983, 13.792, 8.398], [11.296, 9.483, 12.056], [13.269, 0.23, 0.909], [6.356, 12.726, 11.969], [10.969, 7.034, 8.281]]}}, "structure_relaxed_by_dft": {"cubic_cell_side_angstrom": 14.882, "positions_angstrom": {"Ge": [[7.263, 9.659, 1.52], [4.699, 11.649, 5.452], [3.634, 4.839, 13.938], [14.756, 9.898, 9.039], [4.069, 4.235, 7.428], [13.743, 2.441, 9.231], [12.715, 5.595, 11.077], [0.749, 2.806, 6.149], [12.384, 1.334, 12.287], [13.553, 3.422, 0.318], [8.265, 0.762, 6.603], [11.177, 9.161, 6.826], [9.948, 8.033, 10.366], [10.269, 7.689, 3.484], [0.263, 9.233, 14.271], [3.05, 7.842, 0.897], [10.74, 13.192, 6.527], [10.547, 1.019, 13.923], [2.046, 13.763, 7.561], [7.629, 13.54, 14.244], [4.612, 1.327, 14.309], [14.283, 14.859, 9.703], [2.825, 4.29, 1.32], [13.162, 12.556, 1.794], [6.636, 6.85, 12.047], [14.744, 13.909, 13.459], [10.36, 1.493, 1.5], [1.639, 11.116, 10.531], [6.403, 9.358, 12.149], [1.808, 14.029, 4.947], [6.479, 11.877, 7.27], [6.017, 1.151, 7.414], [13.393, 0.002, 5.11], [14.756, 6.135, 7.719], [7.068, 1.086, 14.384], [6.655, 4.092, 4.393]], "Sn": [[10.434, 7.433, 14.26], [4.054, 8.811, 7.746], [9.164, 4.68, 0.589], [7.561, 5.207, 8.364], [3.898, 11.505, 1.746]], "Te": [[2.365, 10.926, 6.491], [2.053, 6.831, 13.483], [14.118, 13.498, 7.487], [10.042, 0.149, 8.416], [5.826, 6.037, 6.155], [4.202, 10.583, 10.066], [1.617, 7.791, 9.07], [1.32, 9.454, 1.935], [8.546, 12.173, 10.228], [9.09, 5.907, 11.628], [8.08, 13.205, 5.475], [12.186, 6.342, 4.735], [3.949, 6.196, 2.712], [3.867, 13.77, 13.906], [1.708, 5.214, 5.867], [3.542, 2.778, 12.41], [5.028, 9.347, 14.794], [7.792, 2.189, 1.806], [8.176, 6.326, 2.769], [5.197, 9.662, 3.787], [11.453, 3.055, 10.503], [2.029, 1.715, 8.118], [8.933, 3.035, 5.531], [11.577, 9.087, 1.677], [13.336, 8.762, 5.38], [13.061, 2.846, 6.713], [6.075, 2.844, 9.33], [1.719, 13.834, 10.561], [6.143, 5.562, 14.296], [12.286, 13.871, 11.07], [2.101, 10.828, 13.101], [7.81, 9.444, 9.692], [11.516, 3.72, 2.289], [0.765, 1.405, 3.904], [8.517, 9.807, 13.777], [5.245, 6.348, 9.931], [14.873, 1.845, 12.659], [11.149, 11.221, 8.385], [10.756, 11.964, 2.678], [6.97, 12.413, 1.637], [4.03, 2.06, 1.868], [4.196, 13.79, 3.913], [8.568, 2.15, 12.593], [0.375, 4.753, 1.991], [1.564, 14.224, 0.604], [10.193, 13.322, 13.846], [13.935, 8.548, 11.28], [0.26, 4.547, 10.025], [13.331, 11.25, 14.403], [10.788, 14.731, 3.509], [4.679, 2.343, 5.483], [9.072, 9.165, 5.298], [13.017, 5.718, 13.759], [14.634, 12.42, 4.068], [5.034, 13.864, 8.415], [11.384, 9.438, 12.154], [13.426, 0.092, 0.852], [6.47, 12.975, 11.941], [11.197, 6.996, 8.336]]}}, "run_times": ["melt and quench on a learned NEP in LAMMPS, and an anneal on PET-MAD-S 1.6, 6 runs (100 atoms): 967 to 1,458 s each on 4 vCPUs (AMD EPYC).", "r²SCAN+rVV10 relaxation in VASP, 5 runs (100 atoms): 713 to 1,662 s each on 16 vCPUs (AMD EPYC).", "r²SCAN response to a field in VASP, with no result: 51 s on 16 vCPUs (Intel Xeon).", "r²SCAN+rVV10 elastic constants in VASP, 5 runs (100 atoms): 869 to 1,424 s each on 16 vCPUs (AMD EPYC).", "HSE06 levels in VASP, 3 runs (100 atoms): 170 to 241 s each on 16 vCPUs (AMD EPYC, Intel Xeon).", "r²SCAN optical spectrum in VASP, 3 runs (100 atoms): 288 to 615 s each on 16 vCPUs (AMD EPYC).", "r²SCAN response to a field in VASP, 2 runs (100 atoms): 3,245 to 3,403 s each on 16 vCPUs (AMD EPYC).", "r²SCAN+rVV10 force constants in VASP, 2 runs (100 atoms): 734 to 764 s each on 16 vCPUs (AMD EPYC)."]}